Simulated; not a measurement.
{"formula": "Na2ZnSn2S6", "space_group": "Fdd2", "property": "the gap and the moments in a hybrid functional", "method": {"name": "a hybrid functional, starting from the crystal as relaxed in r²SCAN+rVV10", "program": "dft", "settings": {"hybrid": "r2SCAN0"}, "run_in": "r²SCAN0", "as_run": ["The DFT code calculated the crystal as relaxed in r²SCAN+rVV10, with no atom moved, in r²SCAN0, which has 25% exact exchange at every range, with the rest of exchange and correlation from r²SCAN."], "in_general": "Bands and any moments are made self-consistent in the hybrid from the ground state's magnetic order, with atoms held and without spin–orbit coupling. The less a crystal screens, the more exact exchange it needs. In our tests against 125 nonmagnetic solids' measured gaps, HSE06 was mostly nearer where PBE0 gave under 5 eV, which averaged 0.5 too wide. PBE0 was nearer above. Beyond 6.5 eV both fell short. The DFT code gives the levels and the moments, and our own scripts find the band edges among them."}, "notes": ["The DFT code calculated the crystal as relaxed in r²SCAN+rVV10, with no atom moved, in r²SCAN0, which has 25% exact exchange at every range, with the rest of exchange and correlation from r²SCAN."], "values": {"band_gap_by_r²SCAN0_in_eV": 3.77}, "structure": {"cell": {"a": 13.008, "b": 23.448, "c": 7.241}, "sites": [["Na", "16b", 0.0785, 0.2005, 0], ["Zn", "8a", 0, 0, 0.2376], ["Sn", "16b", 0.1225, 0.1111, 0.5143], ["S", "16b", 0.0372, 0.4208, 0.5545], ["S", "16b", 0.0547, 0.3629, 0.0762], ["S", "16b", 0.1044, 0.2648, 0.6724]], "relaxed_in": "r²SCAN+rVV10", "starting_structure": "a measured one from the Crystallography Open Database"}, "notes_on_the_results": {"notes": ["Band gap (r²SCAN0): 3.77 eV, direct, at Γ. r²SCAN+rVV10's own gap is 2.18 eV, and direct."]}, "run_times": {"this_calculation": ["r²SCAN0 single point (22 atoms, 24 k-points): 35 s on 32 vCPUs (AMD EPYC)."]}}